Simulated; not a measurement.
{"formula": "La16Ni8O33", "space_group": "I-4", "property": "orbital make-up of the electronic states", "method": {"name": "r²SCAN+U (U = 2.4 eV on Ni), with Löwdin's projections of the states", "program": "our DFT code", "known_error": "In our tests on eleven compounds of Cr to Ni, VASP's U, which acts on other orbitals than our DFT code's, gave the d states 1 to 9 points more of the valence edge, in one made the lowest empty state another band's, and moved the d states' centre up by up to 0.4 eV and the anion's p down by up to 0.6 in the five where those were compared, while another choice of orbitals often changes a share by 10 to 60% of itself."}, "notes": ["Our DFT code projects the states on free atoms' orbitals, made orthogonal by Löwdin's method, and our own script averages over energy, so counts and shares are approximate.", "A shell's centre is the mean energy of the middle 80% of its filled states, over all its element's atoms, and its marks are the means around their 10% and 90% points. Its count includes its share of the bonds, so a formally empty shell has one too.", "What a shell has below the lowest energy that is counted, as in the 2s bands of N, O and F, is left out, so its count can be short.", "Energies are from the Fermi level, and states are counted down to −12 eV. A shell may have gaps between its marks, so its centre is a mean and needn't be a level. Weight in a distant band can pull a mark far out, and the centre too.", "The U lowers the filled states of the shell that it acts on and raises the empty ones, so these figures depend on its size.", "Densities of states are of both spins, and are converged to about 5%, except beside narrow peaks and in dips. Those at the Fermi level are averaged over about 0.1 eV, so beside a steep edge they take in its tail.", "The rest of the states lies in shells that aren't named, such as most elements' outer s, or in no orbital, as between the atoms. Most metals' empty p shells aren't projected on, so their neighbours' counts and shares take in part of that weight.", "The d shell of La is wide enough to take in part of the neighbours' states, so its weight in the filled states and at the Fermi level can be too high.", "The f shell of La is empty in the free atom, so its count is mixed in from other states, and its weight in the filled states and at the Fermi level depends much on the projection.", "The remaining notes are on the crystal's structure and ground state.", "r²SCAN+U can choose the wrong magnetic order, or give one to a crystal that really has none."], "caution": "The crystal's structure or ground state is in some doubt; see the notes after the results.", "values": {"filled_shells": {"La 5d": {"electrons_per_atom": 1.2, "centre_eV": -3.45, "lower_mark_eV": -5.2, "upper_mark_eV": -1.9}, "La 4f": {"electrons_per_atom": 0.2, "centre_eV": -2.55, "lower_mark_eV": -4.5, "upper_mark_eV": -1.4}, "Ni 3d": {"electrons_per_atom": 8.1, "centre_eV": -3.73, "lower_mark_eV": -5.9, "upper_mark_eV": -1.5}, "O 2p": {"electrons_per_atom": 4.9, "centre_eV": -3.0, "lower_mark_eV": -5.3, "upper_mark_eV": -1.5}}, "states_at_the_fermi_level_per_eV_per_atom": 0.042, "mean_states_per_eV_per_atom_in_ranges_from_the_fermi_level": {"−1.5 to 0 eV": 0.29, "−0.3 to 0 eV": 0.055, "0 to 0.3 eV": 0.029, "0 to 1.5 eV": 0.023}, "shares_at_the_fermi_level_percent": {"O 2p": 62, "Ni 3d": 31, "La 5d": 1, "La 4f": 1, "the rest": 4}, "states_at_the_fermi_level_per_eV_per_atom_of_its_element": {"La 5d": 0.002, "La 4f": 0.001, "Ni 3d": 0.093, "O 2p": 0.045}}, "structure": {"cell": {"a": 7.789, "c": 25.208}, "sites": [["La", "8g", 0.0022, 0.2552, 0.4446], ["La", "8g", 0.0096, 0.2442, 0.3057], ["La", "8g", 0.0066, 0.2509, 0.8067], ["La", "8g", 0.0139, 0.7554, 0.947], ["Ni", "8g", 0.0007, 0.747, 0.1255], ["Ni", "8g", 0.0018, 0.2507, 0.6236], ["O", "2a", 0, 0, 0], ["O", "4e", 0, 0, 0.1206], ["O", "4e", 0, 0, 0.3719], ["O", "4f", 0, 0.5, 0.1373], ["O", "4f", 0, 0.5, 0.6261], ["O", "8g", 0.0201, 0.3071, 0.0412], ["O", "8g", 0.0345, 0.2452, 0.538], ["O", "8g", 0.0306, 0.7467, 0.7135], ["O", "8g", 0.0313, 0.7651, 0.214], ["O", "8g", 0.2453, 0.2516, 0.8818], ["O", "8g", 0.2496, 0.25, 0.1328]], "relaxed_in": "r²SCAN+U (U = 2.4 eV on Ni)", "starting_structure": "a calculated one from the Materials Project"}, "ground_state": {"method": "r²SCAN+U", "program": "our DFT code", "energy_above_hull_meV_per_atom": 15, "magnetic_order": "ferromagnetic", "kind_of_order_is_decided_in_this_method": false}, "notes_on_the_results": {"notes": ["Within 1.5 eV of the Fermi level the density of states, per eV and atom and averaged over about 0.1 eV, is highest (0.94) at the lower end of that range. Within 1.5 eV of the Fermi level it is lowest (0.000) at the upper end of that range.", "The remaining notes are on the crystal's structure and ground state.", "The magnetic order is undecided, since the lowest states are too close to rank with confidence.", "The electrons with a U may settle in several states, and this is the lowest that a search found in this cell.", "The ground state's Fermi level lies about 1.2 eV below a gap of about 1.0 eV, with 2 holes between them for every 57 atoms.", "The crystal comes out as a metal with its U, which suits insulators: a U favours moments, and an order of charges or orbitals that would open a gap can be missed."]}, "run_times": {"this_property": ["Our DFT code, r²SCAN+U single point with density of states (57 atoms, 5×5×5 k-mesh, 9×9×9 k-mesh for the density of states, spin-polarised): 34 min on 16 vCPUs (AMD EPYC)."]}}